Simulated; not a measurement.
{"property": "hyperfine couplings of a paramagnetic defect, as ESR and ENDOR would see them", "host": "monoclinic ZrO₂", "formula": "ZrO2", "defect": "Ga on a site of Zr next to an interstitial F", "symbol": "Ga_Zr–F_i", "charge": -1, "spin_S": "1/2", "method": "Every coupling is calculated by DFT, and not measured, in the plane-wave PAW program VASP 6.6.1 (a patched build), with the tensors as in Szász, Hornos, Marsman and Gali (Phys. Rev. B 88, 075202). Each is under its method's name: the screened hybrid HSE06; DD-PBE0, an unscreened hybrid with a share of 1/ε∞ = 0.206 of exact exchange (with ε∞ from r²SCAN in our DFT code); the meta-GGA r²SCAN; or the GGA PBEsol. With less exact exchange a trapped carrier tends to spread further. The cell has 144 sites, on r²SCAN's lattice from our DFT code, with the Γ point alone, a cutoff of 405 eV and the PAW files F, Ga_d_GW, O and Zr_sv_GW. The starting structure and the spin came from an earlier search over sites, shapes and spins, in r²SCAN and HSE06 in our DFT code. HSE06 relaxed it at that spin, aiming at forces under 0.05 eV/Å. Each method was then made self-consistent at that one structure and spin, from HSE06's orbitals. The contact term includes VASP's perturbative term for the core's polarisation at F and O, which VASP finds with a GGA's potential in every method. It leaves out the frozen core's polarisation at Ga and Zr. The calculation is scalar-relativistic, with no spin–orbit coupling, and so has no g shift and no orbital term. It has no vibrations either. Nuclear spins, moments and abundances are from EasySpin's table, after Stone (IAEA INDC(NDS)-0658 and 0650).", "lab_check": "For nuclei other than transition-metal guests' own, the method passed its check against 73 measured couplings of 45 centres: HSE06's median error in a coupling's size was 7%, with 65 within 30%. DD-PBE0's was 7%, r²SCAN's 10% and PBEsol's 19%. HSE06's median error in 16 measured quadrupole couplings' sizes was 8%, and 58 of 71 centres had the point group of their source's model. Signs weren't checked, and many of the measured values were read from abstracts or from others' tables. Another 8 measured centres have no finished calculation.", "known_error": "In tests in HSE06 on a few centres, the largest coupling of the atom with the most spin changed by up to 7% in a cell twice as large (5 centres, in SiC, AlN, Si₃N₄ and HfO₂), by up to 3% with a higher cutoff and finer grids (9 centres), and by under 1% when relaxed further (10). In the first two of those tests, weaker couplings changed by up to 11% and 6%. All of those were at the Γ point. For five more centres in smaller cells of InGaZnO₄, In₂O₃ and ZnO, three of them at a mean-value point, the higher cutoff and finer grids changed none by over 4%. In narrower gaps the spin reaches further, and the errors are larger: for Se⁺ in Si, in PBEsol, 512 sites on a mesh changed the nearest Si's coupling by about 20%, and a weaker one by over a factor of two. Each PAW file was tested on a few small radicals or free ions, against all-electron X2C in PySCF in the same functional, with the coupling's operator by our own code. Each isotope below has VASP's error in a for the worst test with s-like spin, and for the worst with pure p or d spin, whose a comes from polarisation alone, where there was such a test. Those errors are percentages of the all-electron HSE06 value, and a positive one lies on the side away from zero. With p or d spin, much of r²SCAN's and PBEsol's difference from HSE06 in a is this error in the core's treatment, so b and the atoms' spins compare the functionals more fairly. The field gradients weren't tested in that way. Quadrupole couplings of B, Zn, Ga, Ge and In may be somewhat off. Searching 61 defects again, with three times the random moves, found a lower state at 7 of their 183 stable charges (4%).", "definitions": "Couplings are for H = S·A·I, with the state's whole spin S, and include the sign of the isotope's magnetic moment. The isotropic part a is the contact term. The axial part b is half of the dipolar principal value of largest size, so an axial tensor has a + 2b along its axis and a − b across it. At g = 2, 28.0 MHz splits a line by 1 mT. Vzz is the electric field gradient's principal value of largest size, and η is |Vxx − Vyy|/|Vzz|. In the methods other than HSE06, b and Vzz are from the principal values whose axes lie nearest to HSE06's. An atom's spin is the net spin, in electrons, of all the space that is nearer to it than to any other atom, so a vacancy's is shared among its neighbours. The parts by angular momentum are those within its PAW sphere, which misses much of a diffuse orbital and can take in some of a neighbour's. Places are in Å from the defect's middle. They and the axes are in the Cartesian frame of the primitive cell below. A small v is a vacancy.", "notes": ["In the search this charge was never the lowest, at any Fermi level in the gap, so it would be seen only out of equilibrium, as after light or irradiation.", "A small a of Zr is rough, and wasn't used in finding the point group. The couplings were calculated with VASP's fine grid doubled. "], "structure_in_HSE06": {"in_words": "One O lies between the sites, with 4 O at 2.07 to 2.68 Å, 3 Zr at 2.22 to 2.27 Å and 1 F at 2.38 Å. One F lies between the sites, with 3 Zr at 2.15 to 2.68 Å, 7 O at 2.38 to 2.78 Å and 1 Ga at 2.62 Å. One Ga lies on a 7-fold site of Zr, with 5 O at 1.90 to 2.30 Å. A 3-fold site of O is empty, 1.51 Å from the O, 1.08 Å from the F and 2.35 Å from the Ga. A host's atom between the sites, with an empty site beside it, has sometimes just swung aside, with its bonds whole.", "atoms_as_element_x_y_z_spin": ["O 0.24 0.39 -1.68 0.63", "F -0.70 -0.89 0.10 0.00", "Ga 0.58 0.57 1.86 0.00", "O -0.55 -0.81 2.54 0.00", "O -0.93 1.56 1.21 0.00", "Zr -1.70 0.96 -0.63 0.00", "O 1.32 1.96 2.99 0.00", "O 1.86 -0.38 0.72 0.00", "Zr 1.00 -1.58 -1.02 -0.01", "O 0.38 -1.14 -3.06 0.35", "Zr 1.42 0.61 -3.54 -0.02", "O 1.84 -0.56 3.41 0.00", "O -3.05 -0.54 0.68 0.00", "O -0.61 -2.85 -1.43 0.00", "O -0.71 2.65 -1.26 0.03", "O 2.67 -0.52 -1.91 0.00", "O 1.84 2.29 0.33 0.00", "Zr -2.19 -1.97 2.04 0.00", "O 2.22 2.10 -2.25 0.00", "O -0.23 1.76 -3.97 0.00", "O -2.51 -0.53 -1.97 0.00", "O -1.06 -3.51 1.30 0.00"]}, "spin_on_all_atoms_by_element": {"HSE06": {"F": 0.0, "Ga": 0.0, "O": 1.04, "Zr": -0.04}, "DD-PBE0": {"F": 0.0, "Ga": 0.0, "O": 1.04, "Zr": -0.04}, "r²SCAN": {"F": 0.0, "Ga": 0.0, "O": 1.03, "Zr": -0.04}, "PBEsol": {"F": 0.0, "Ga": 0.0, "O": 1.02, "Zr": -0.02}}, "isotopes": {"¹⁷O": {"I": "5/2", "γ/2π_MHz/T": -5.774, "Q_barn": -0.0256, "natural_abundance_percent": 0.038, "tests_on_radicals": {"with s-like spin": {"all_electron_a_in_HSE06_MHz": -275, "VASP's_error_percent": {"HSE06": 3, "r²SCAN": 15, "PBEsol": 6}}, "with pure p spin": {"all_electron_a_in_HSE06_MHz": -58.8, "VASP's_error_percent": {"HSE06": 5, "r²SCAN": 69, "PBEsol": 19}}, "VASP's_error_in_b_in_HSE06_percent": 2}}, "¹⁹F": {"I": "1/2", "γ/2π_MHz/T": 40.078, "natural_abundance_percent": 100.0, "tests_on_radicals": {"with s-like spin": {"all_electron_a_in_HSE06_MHz": 999, "VASP's_error_percent": {"HSE06": -1, "r²SCAN": 7, "PBEsol": 0}}, "with pure p spin": {"all_electron_a_in_HSE06_MHz": 153, "VASP's_error_percent": {"HSE06": 32, "r²SCAN": 205, "PBEsol": 59}}, "VASP's_error_in_b_in_HSE06_percent": 1}}, "⁶⁹Ga": {"I": "3/2", "γ/2π_MHz/T": 10.248, "Q_barn": 0.171, "natural_abundance_percent": 60.108, "tests_on_radicals": {"with s-like spin": {"all_electron_a_in_HSE06_MHz": 1783, "VASP's_error_percent": {"HSE06": -1, "r²SCAN": -3, "PBEsol": 0}}, "with pure p spin": {"all_electron_a_in_HSE06_MHz": -310, "VASP's_error_percent": {"HSE06": 22, "r²SCAN": 31, "PBEsol": 5}}, "VASP's_error_in_b_in_HSE06_percent": -2}}, "⁹¹Zr": {"I": "5/2", "γ/2π_MHz/T": -3.975, "Q_barn": -0.176, "natural_abundance_percent": 11.22, "tests_on_radicals": {"with pure d spin": {"all_electron_a_in_HSE06_MHz": 241, "VASP's_error_percent": {"HSE06": 16, "r²SCAN": 58}}, "with s-like spin": {"all_electron_a_in_HSE06_MHz": -255, "VASP's_error_percent": {"HSE06": -12, "r²SCAN": -9, "PBEsol": -10}}, "VASP's_error_in_b_in_HSE06_percent": 0}}}, "about_the_shells": "No symmetry was imposed on the runs. The approximate point group has those of the crystal's operations that keep the nearby atoms within 0.07 Å (0.2 Å in a flexible network, if its bonds match), and the main spins and their couplings within 15%, in HSE06 or on a mesh if one was run. Spins and tensors are averaged over it, since the supercell and its k-point often have less symmetry than the defect. Where they split like nuclei by more than that, the group found is too low. A shell is the nuclei of one element that lie about as far from the defect's middle and whose principal values match within about 5% of the largest, by symmetry or by chance. Its values are their mean, and its place, neighbours and axis are those of one of them. Only the defect's own atoms, those with the most spin and the most strongly coupled are given, and none that lies nearly as close to the defect's image in the next cell. The values are for one frozen structure, whose spin can be gathered on fewer atoms than ESR finds. A real centre that hops or tunnels between like distortions shows their average, and one on another of the host's sites may differ.", "approximate_point_group": "C1", "shells": [{"nucleus": "¹⁷O", "count": 1, "role": "the defect's own and the one with the most spin in HSE06", "place_Å": "0.24 0.39 -1.68", "neighbours": "1 O at 2.07 Å and 3 Zr at 2.22 to 2.27 Å", "spin_on_each_atom": {"HSE06": 0.628, "DD-PBE0": 0.615, "r²SCAN": 0.596, "PBEsol": 0.543}, "spin_in_its_sphere_in_HSE06": {"s": 0.011, "p": 0.533}, "isotropic_a_MHz": {"HSE06": -55.7, "DD-PBE0": -51.0, "r²SCAN": -88.4, "PBEsol": -35.7}, "core's_part_of_a_in_HSE06_MHz": 87.4, "axial_b_MHz": {"HSE06": -100, "DD-PBE0": -98.1, "r²SCAN": -95.3, "PBEsol": -84.3}, "principal_values_in_HSE06_MHz": [-256, 44.6, 44.0], "axis_of_b_in_HSE06": "0.22 0.76 0.61", "quadrupole_coupling_eQVzz/h_MHz": {"HSE06": -9.36, "DD-PBE0": -9.11, "r²SCAN": -8.67, "PBEsol": -7.41}, "η_in_HSE06": 0.15}, {"nucleus": "¹⁹F", "count": 1, "role": "the defect's own", "place_Å": "-0.70 -0.89 0.10", "from_the_nearest_atom_with_the_most_spin_Å": 2.38, "neighbours": "3 Zr at 2.15 to 2.68 Å and 3 O at 2.38 to 2.45 Å", "spin_on_each_atom": {"HSE06": 0.0, "DD-PBE0": 0.0, "r²SCAN": 0.001, "PBEsol": 0.002}, "spin_in_its_sphere_in_HSE06": {"p": 0.001}, "isotropic_a_MHz": {"HSE06": -7.25, "DD-PBE0": -6.82, "r²SCAN": -7.51, "PBEsol": -5.95}, "core's_part_of_a_in_HSE06_MHz": -1.13, "axial_b_MHz": {"HSE06": -2.96, "DD-PBE0": -3.06, "r²SCAN": -3.23, "PBEsol": -3.84}, "principal_values_in_HSE06_MHz": [-13.2, -6.99, -1.59]}, {"nucleus": "⁶⁹Ga", "count": 1, "role": "the defect's own", "place_Å": "0.58 0.57 1.86", "from_the_nearest_atom_with_the_most_spin_Å": 3.56, "neighbours": "4 O at 1.90 to 1.97 Å", "spin_on_each_atom": {"HSE06": 0.0, "DD-PBE0": 0.0, "r²SCAN": 0.0, "PBEsol": 0.0}, "isotropic_a_MHz": {"HSE06": -0.72, "DD-PBE0": -0.71, "r²SCAN": -0.79, "PBEsol": -1.03}, "axial_b_MHz": {"HSE06": 0.29, "DD-PBE0": 0.28, "r²SCAN": 0.27, "PBEsol": 0.26}, "principal_values_in_HSE06_MHz": [-1.04, -0.98, -0.14], "axis_of_b_in_HSE06": "0.13 0.03 0.99", "quadrupole_coupling_eQVzz/h_MHz": {"HSE06": 23.6, "DD-PBE0": 23.5, "r²SCAN": 23.2, "PBEsol": 22.9}, "η_in_HSE06": 0.16}, {"nucleus": "¹⁷O", "count": 1, "place_Å": "0.38 -1.14 -3.06", "from_the_nearest_atom_with_the_most_spin_Å": 2.07, "neighbours": "1 O at 2.07 Å and 3 Zr at 2.09 to 2.17 Å", "spin_on_each_atom": {"HSE06": 0.35, "DD-PBE0": 0.354, "r²SCAN": 0.353, "PBEsol": 0.356}, "spin_in_its_sphere_in_HSE06": {"s": 0.009, "p": 0.306}, "isotropic_a_MHz": {"HSE06": -53.9, "DD-PBE0": -50.0, "r²SCAN": -68.6, "PBEsol": -35.1}, "core's_part_of_a_in_HSE06_MHz": 51.2, "axial_b_MHz": {"HSE06": -59.1, "DD-PBE0": -59.3, "r²SCAN": -59.0, "PBEsol": -57.1}, "principal_values_in_HSE06_MHz": [-172, 5.41, 4.96], "axis_of_b_in_HSE06": "-0.26 0.72 0.64", "quadrupole_coupling_eQVzz/h_MHz": {"HSE06": -3.85, "DD-PBE0": -3.93, "r²SCAN": -3.91, "PBEsol": -3.95}, "η_in_HSE06": 0.32}, {"nucleus": "¹⁷O", "count": 1, "place_Å": "-0.71 2.65 -1.26", "from_the_nearest_atom_with_the_most_spin_Å": 2.49, "neighbours": "3 Zr at 2.06 to 2.14 Å", "spin_on_each_atom": {"HSE06": 0.033, "DD-PBE0": 0.035, "r²SCAN": 0.042, "PBEsol": 0.051}, "spin_in_its_sphere_in_HSE06": {"s": 0.001, "p": 0.03}, "isotropic_a_MHz": {"HSE06": -7.0, "DD-PBE0": -6.65, "r²SCAN": -9.04, "PBEsol": -5.02}, "core's_part_of_a_in_HSE06_MHz": 4.93, "axial_b_MHz": {"HSE06": -6.15, "DD-PBE0": -6.39, "r²SCAN": -7.46, "PBEsol": -8.38}, "principal_values_in_HSE06_MHz": [-19.3, -0.92, -0.77], "axis_of_b_in_HSE06": "-0.61 0.79 0.06", "quadrupole_coupling_eQVzz/h_MHz": {"HSE06": -1.03, "DD-PBE0": -0.99, "r²SCAN": -0.86, "PBEsol": -0.75}, "η_in_HSE06": 0.83}, {"nucleus": "⁹¹Zr", "count": 1, "place_Å": "1.42 0.61 -3.54", "from_the_nearest_atom_with_the_most_spin_Å": 2.22, "neighbours": "8 O at 2.05 to 2.36 Å", "spin_on_each_atom": {"HSE06": -0.016, "DD-PBE0": -0.015, "r²SCAN": -0.014, "PBEsol": -0.012}, "spin_in_its_sphere_in_HSE06": {"s": -0.003, "p": -0.001, "d": -0.012}, "isotropic_a_MHz": {"HSE06": 14.0, "DD-PBE0": 12.9, "r²SCAN": 12.3, "PBEsol": 10.4}, "axial_b_MHz": {"HSE06": 0.41, "DD-PBE0": 0.39, "r²SCAN": 0.41, "PBEsol": 0.36}, "principal_values_in_HSE06_MHz": [14.8, 13.8, 13.3], "axis_of_b_in_HSE06": "0.72 -0.09 -0.68", "quadrupole_coupling_eQVzz/h_MHz": {"HSE06": 23.7, "DD-PBE0": 23.7, "r²SCAN": 23.2, "PBEsol": 23.2}, "η_in_HSE06": 0.64}, {"nucleus": "⁹¹Zr", "count": 1, "place_Å": "1.00 -1.58 -1.02", "from_the_nearest_atom_with_the_most_spin_Å": 2.22, "neighbours": "7 O at 2.09 to 2.29 Å and 1 F at 2.15 Å", "spin_on_each_atom": {"HSE06": -0.015, "DD-PBE0": -0.014, "r²SCAN": -0.013, "PBEsol": -0.01}, "spin_in_its_sphere_in_HSE06": {"s": -0.003, "p": -0.001, "d": -0.011}, "isotropic_a_MHz": {"HSE06": 12.7, "DD-PBE0": 12.0, "r²SCAN": 11.1, "PBEsol": 9.79}, "axial_b_MHz": {"HSE06": 0.76, "DD-PBE0": 0.71, "r²SCAN": 0.72, "PBEsol": 0.55}, "principal_values_in_HSE06_MHz": [14.2, 12.2, 11.8], "axis_of_b_in_HSE06": "0.48 -0.44 0.76", "quadrupole_coupling_eQVzz/h_MHz": {"HSE06": -27.3, "DD-PBE0": -27.2, "r²SCAN": -26.5, "PBEsol": -26.9}, "η_in_HSE06": 0.58}, {"nucleus": "¹⁷O", "count": 1, "place_Å": "-0.24 -3.55 -3.98", "from_the_nearest_atom_with_the_most_spin_Å": 4.59, "neighbours": "3 Zr at 2.05 to 2.11 Å", "spin_on_each_atom": {"HSE06": 0.016, "DD-PBE0": 0.018, "r²SCAN": 0.022, "PBEsol": 0.029}, "spin_in_its_sphere_in_HSE06": {"s": 0.001, "p": 0.014}, "isotropic_a_MHz": {"HSE06": -4.24, "DD-PBE0": -4.23, "r²SCAN": -5.96, "PBEsol": -4.07}, "core's_part_of_a_in_HSE06_MHz": 2.33, "axial_b_MHz": {"HSE06": -2.9, "DD-PBE0": -3.09, "r²SCAN": -3.78, "PBEsol": -4.59}, "principal_values_in_HSE06_MHz": [-10.0, -1.44, -1.25], "axis_of_b_in_HSE06": "0.49 0.87 0.07", "quadrupole_coupling_eQVzz/h_MHz": {"HSE06": -0.81, "DD-PBE0": -0.77, "r²SCAN": -0.65, "PBEsol": -0.61}, "η_in_HSE06": 0.28}], "agreement_between_methods": {"about": "Each is against HSE06. The overlap is 1 − Σ|s − s′|/Σ(|s| + |s′|) over all atoms, and is 1 where their spins are the same. The counts and the mean are over the shells above that have a principal value of 5 MHz or more in HSE06, and the mean is of the changes' sizes, in the principal value whose axis lies nearest to that of HSE06's largest. DD-PBE0 has nearly HSE06's share of exact exchange in this host, so their agreement is little test.", "DD-PBE0": {"overlap_of_the_atoms'_spins": 0.99, "shells_with_the_same_sign_of_a": "7 of 7", "same_strongest_shell": true, "mean_change_in_the_largest_principal_value_percent": 4}, "r²SCAN": {"overlap_of_the_atoms'_spins": 0.97, "shells_with_the_same_sign_of_a": "7 of 7", "same_strongest_shell": true, "mean_change_in_the_largest_principal_value_percent": 15}, "PBEsol": {"overlap_of_the_atoms'_spins": 0.92, "shells_with_the_same_sign_of_a": "7 of 7", "same_strongest_shell": true, "mean_change_in_the_largest_principal_value_percent": 19}}, "host_crystal": {"space_group": "P2_1/c", "primitive_cell_Å": ["5.1534 0.0000 -0.0098", "0.0000 5.2249 0.0000", "-0.8617 0.0000 5.2606"], "supercell_matrix": [[-1, -2, -1], [1, -2, 1], [-2, 1, 1]], "nearest_image_Å": 12.5}, "run_times": ["a rough start in PBEsol or PBEsol+U, an HSE06 relaxation, and the couplings in HSE06 and then in the three other methods, in VASP (145 atoms): 8,427 s on 16 vCPUs (AMD EPYC)."]}